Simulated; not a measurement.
{"title": "A matched pair for the selective deposition of Mo: MoO₂Cl₂, with no inhibitor, on NiSi(010) and on HfO₂", "precursor": "MoO₂Cl₂ [dichlorodioxomolybdenum]", "co-reactant": "H₂ [hydrogen]", "series": ["Selective deposition: MoO₂Cl₂ [dichlorodioxomolybdenum], with no inhibitor, on two surfaces. The first is each member in turn, and the second is amorphous HfO₂ with 6.7 OH per nm²"], "method": "Plane-wave PAW DFT, on periodic slabs. Learned potentials quenched any glass and proposed the poses and paths, and r²SCAN+rVV10 refined the lowest, so it gives the structures, bond lengths and charges. The other functionals' energies are single points on those structures, with hybrids only where the slab has a gap. A lower pose or path may exist, and only a few sorts of first reaction were searched.", "known_errors": "Such calculations failed our test of whether they predict a measured selectivity. A kinetic rule, which we fixed beforehand, turned their energies into a call of growth on one surface, on the other, or with no selectivity. It was right for 22 of 50 published cases (44%), where always saying “no selectivity” is right for 25. Of the 25 selective cases it got 6 and had 3 backwards, and it called 9 of the other 25 selective. Where all the functionals agreed it was right for 19 of 38. On 24 further cases it got 11, as does that same guess. This tests the slabs, the energies and that rule together, and says nothing of any one energy's accuracy. The simpler comparisons of rates that are given here weren't tested themselves, and neither they nor the methods' agreement should be read as a forecast of whether or where a film grows. Each surface is one small, ideal patch, which is taken to stay as it is. A rate is that of the most reactive site that was found, however scarce, so a face with few such sites can seem as reactive as one with many. Steps, grain boundaries, dirt, later reactions, the precursor's decomposition in the gas and the growth of nuclei are left out, so a ratio of first steps' rates isn't a film's selectivity. This method's transition states missed our check against measurements: r²SCAN+rVV10 put 18 of 19, mostly of small molecules on silicon and metals, lower against the gas than experiments do, and was off by 0.38 eV on average (76% of their mean size, or 3.7 decades in a rate at 250 °C), and rev-vdW-DF2 by 0.30 eV (59%). A second check judged r²SCAN+rVV10's mean errors by pass marks that we fixed beforehand. Its measurements are mostly of small molecules, and its desorptions mostly of weakly bound ones, near 200 K. The 55 free-energy barriers to desorption from metals were 22% off, mostly too high, which passes, but is no better than guessing one value for all (rev-vdW-DF2 was 30% off, mostly too low, and misses). Without Au and Ag r²SCAN+rVV10's error is 32%, which would miss. The 31 on bare oxides and graphite were 18% off, which passes (rev-vdW-DF2 was 29% off, and misses). The 20 prefactors of desorption were 1.5 decades off, mostly too high, which only just passes, but is no better than guessing one value for all. The 16 free-energy barriers to a first reaction on metals were 26% off, mostly too low, which misses (rev-vdW-DF2 was 26% off, mostly too low, and misses). The 14 free-energy barriers to a layer's decomposition on metals were 51% off, mostly too high, which misses, and is no better than guessing one value for all (rev-vdW-DF2 was 50% off, and misses). The worst was four times too high, in a perfect layer that left its fragments no free site, and 3 more layers gave no value. The 10 chances that a precursor reacts at a collision were 4.2 decades off, too high in 8, which misses, and is no better than guessing one value for all (rev-vdW-DF2 was 4.0 decades off, too high in 8, and misses). About half of those references are our estimates from the dose that saturates a face, whereas the calculation is for its best site. The 12 chances that H₂ or CH₄ reacts at a collision with a metal were 1.6 decades off, too high in 12, which passes (rev-vdW-DF2 was 1.0 decades off, too high in 10, and passes). The 43 full layers' densities were 27% off, which misses. On metals the outcome was right for 42 of 43 molecules that react on heating, and 18 of 27 that leave whole, which misses. Another 5 of its slowest cases hadn't ended. No rate was checked for a precursor of Mo, Ru or Hf, on a native oxide, or for any precursor on a layer. The NiSi(010) slab isn't in its lowest form. The values here count from the slab as it was prepared, unless they say otherwise. We didn't test whether a state has taken a lower form.", "definitions": "Energies are electronic ones, in eV, with no zero-point term. A binding energy, a top and a reaction energy count from the surface and the molecule apart, and are negative where they lie lower. A reaction's top is its highest saddle, or what stands in for one, and its products may lie higher still. Its barrier is that top above the whole molecule's bound state, as it's given. No barrier was searched between that state and the gas or a path's start, so the desorption barrier is taken as the binding's size. A reaction's values are those of the site where its path was followed, and its product may lie lower at another. A table of the fastest reaction's rates takes each method's own fastest at each temperature. A star marks what is bound to the surface, and ·H a molecule or ligand that has taken up a hydrogen.", "rates": {"about": "Rates are by transition-state theory, from each named method's energies on r²SCAN+rVV10's structures, with a value for each temperature. The spread is the range of the methods' logarithms. rev-vdW-DF2 and optB88-vdW are close kin, so their agreement shows little. Gases are ideal, with their translation, rigid rotation, symmetry number and spin. Calculated vibrations are r²SCAN+rVV10's harmonic ones, of the whole molecule and of the surface's light atoms that it engages. A small imaginary one counts as real, and any under 50 cm⁻¹ is raised to that. Estimated vibrations come from a rule of ours, which turns a gas's rigid motions into soft vibrations and is fitted to calculated ones, so their prefactors are only typical ones. On 919 calculated states, most of them outside that fit, it misses the free energy's thermal part by 12% on average (about 13-fold in a rate at 280 °C), and by far more with bulky ligands, so it's shifted to match a like calculated state where there is one. Where H₂ meets a precursor's fragment, the estimate for a top or an added product is instead the median of the like calculated ones, which misses those by 7% on average. Every site is taken to cover 0.2 nm², to match the calculated one, to ignore its neighbours and to trap each molecule that strikes it while it's empty. Desorption follows from that by detailed balance. “At once” marks a constant over kT/h, about 10¹³ s⁻¹, where this theory fails and no spread is given. A reaction's rate is how fast an unreacted site is converted for good, if that were its only reaction. A product can fall back until its by-product leaves, or until a further step uses it up, which is assumed to take a second. Only the time that a site spends unreacted is counted, so a rate can exceed that step's. An H atom that splits off an arriving molecule on a metal is assumed not to return. The rate includes the wait for a molecule, so it can't exceed the collisions, and methods that all reach that limit may still differ on the barrier. Tunnelling, other conformers and a weakly bound molecule's free gliding are left out, so the spread isn't the whole error. These are single steps on an ideal face, and not rates of growth.", "celsius": [250, 400, 550], "pressures_Pa": {"precursor": 10, "co-reactant": 100}}, "surfaces": {"NiSi(010)": {"is": "bare NiSi(010), in the setting Pnma, whose b is the shortest axis", "note": "This five-layer slab takes a (1×2) distortion of up to 0.5 Å, which is calculated and not a measured one, and an adsorbate can change it.", "work_function_eV": {"r²SCAN+rVV10": 4.78}}, "HfO₂": {"is": "amorphous HfO₂ with 6.7 OH per nm²", "note": "This is one patch of 1.2 nm² of one glass, whose sites differ from each other and from other patches'.", "slab's_band_edges_from_the_vacuum_eV": {"r²SCAN+rVV10": {"highest_filled": -5.69, "lowest_empty": -1.4}, "HSE06-D3(BJ)": {"highest_filled": -6.39, "lowest_empty": -1.07}}}}, "precursor_on_the_clean_surfaces": {"NiSi(010)": {"cell": "1.13 nm², 80 atoms before the gas, 3×3 k-points and 540 eV", "doubts": ["Some of these results are doubtful; see the notes after them."], "whole_molecule": {"held_by": "2 bonds between its O and the face's Si, 1 bond between its Cl and the face's Si, 1 bond between its Mo and the face's Si and 1 bond between its Cl and the face's Ni", "shortest_distances_Å": {"its O to the face's Si": 1.67, "its Cl to the face's Si": 2.13, "its Mo to the face's Si": 2.59}, "its_most_stretched_bond": "Mo–Cl, by 26%", "bader_charge_of_the_bound_molecule_e": -2.29, "binding_energy_eV": {"r²SCAN+rVV10": -3.98, "rev-vdW-DF2": -3.11, "optB88-vdW": -2.98, "spread": "1.00 eV (25%)"}, "vibrations": "calculated", "desorption": {"log10_prefactor_per_second_at_400_C": 17.5, "log10_rate_constant_per_second": {"r²SCAN+rVV10": [-19.6, -11.3, -6.1], "rev-vdW-DF2": [-11.1, -4.7, -0.7], "optB88-vdW": [-10.0, -3.8, 0.0], "spread": [9.6, 7.5, 6.1]}}}, "fastest_reaction_by_r²SCAN+rVV10_at_400_C": {"equation": "MoO₂Cl₂ → MoO₂Cl* + Cl*", "doubts": ["Its top is the highest structure on the lowest way through all that DFT's search calculated, and may be no true saddle.", "Some of these results are doubtful; see the notes after them."], "sort": "scission of its Mo–Cl bond", "lengths_at_its_top_Å": {"Mo–Cl, parting": 2.84}, "bader_charge_of_the_gas's_atoms_at_its_end_e": -2.38, "barrier_eV": {"r²SCAN+rVV10": 0.05, "rev-vdW-DF2": 0.01, "optB88-vdW": -0.05, "spread": "0.10 eV"}, "reaction_energy_eV": {"r²SCAN+rVV10": -4.17, "rev-vdW-DF2": -3.31, "optB88-vdW": -3.26, "spread": "0.91 eV (22%)"}, "vibrations": "calculated", "log10_prefactor_per_second_at_400_C": 11.9, "notes_on_the_results": {"doubts": ["An approximate top stands in for its transition state, so its rate is rough. By r²SCAN+rVV10 at 400 °C its product mostly falls back, so its rate rests on the assumed further step, and would be higher if that is quicker, as when its parts move apart on the metal or one of them desorbs."]}}, "log10_rate_of_the_fastest_reaction_per_site_per_second": {"r²SCAN+rVV10": [1.1, 0.7, 0.5], "rev-vdW-DF2": [1.3, 0.9, 0.6], "optB88-vdW": [2.0, 1.4, 1.0], "spread": [0.9, 0.7, 0.5]}, "other_reactions": [{"equation": "MoO₂Cl₂ → MoOCl₂* + O*", "r²SCAN+rVV10": {"reaction_energy_eV": -2.79}, "notes_on_the_results": {"doubts": ["At 400 °C its product mostly falls back.", "Bonds other than its own changed too, and the energies include that."]}}], "notes_on_the_results": {"doubts": ["The face has rearranged under the bound molecule, in that 4 of its Si–Si bonds parted. The binding includes that, and no barrier to it was searched for.", "The bound molecule has a bond far longer than in the gas (Mo–Cl, by 26%), so it's only loosely called whole.", "The single point of the bound molecule has a force of 0.24 eV/Å, where the run that made its structure had 0.01. That run had no spin, and the single point has moments."]}}, "HfO₂": {"cell": "1.19 nm², 105 atoms before the gas, 1×1 k-points and 540 eV", "doubts": ["Some of these results are doubtful; see the notes after them."], "whole_molecule": {"held_by": "2 bonds between its Mo and the face's O, 1 bond between its O and the face's Hf, 1 hydrogen bond between its Cl and the face's H and 1 hydrogen bond between its O and the face's H", "shortest_distances_Å": {"its Mo to the face's O": 2.07, "its O to the face's Hf": 2.21, "its Cl to the face's H": 2.14}, "its_most_stretched_bond": "Mo–Cl, by 9%", "bader_charge_of_the_bound_molecule_e": -0.22, "binding_energy_eV": {"r²SCAN+rVV10": -1.92, "rev-vdW-DF2": -1.5, "optB88-vdW": -1.7, "HSE06-D3(BJ)": -1.88, "ωB97M-V": -1.86, "spread": "0.42 eV (22%)"}, "vibrations": "calculated", "desorption": {"log10_prefactor_per_second_at_400_C": 18.1, "log10_rate_constant_per_second": {"r²SCAN+rVV10": [0.8, 4.7, 7.1], "rev-vdW-DF2": [4.8, 7.8, 9.7], "optB88-vdW": [3.0, 6.4, 8.5], "HSE06-D3(BJ)": [1.3, 5.0, 7.4], "ωB97M-V": [1.4, 5.1, 7.5], "spread": [4.0, 3.1, 2.6]}}}, "fastest_reaction_by_r²SCAN+rVV10_at_400_C": {"equation": "O–H* + MoO₂Cl₂ → O–MoO₂Cl* + HCl", "doubts": ["Some of these results are doubtful; see the notes after them."], "sort": "exchange of its Cl with the face's O–H", "lengths_at_its_top_Å": {"O–H, parting": 1.37, "H–Cl, forming": 1.44, "Mo–O, forming": 1.89}, "barrier_eV": {"r²SCAN+rVV10": 0.59, "rev-vdW-DF2": 0.48, "optB88-vdW": 0.54, "HSE06-D3(BJ)": 0.46, "ωB97M-V": 0.71, "spread": "0.25 eV (42%)"}, "reaction_energy_with_the_by_product_in_the_gas_eV": {"r²SCAN+rVV10": -1.02, "rev-vdW-DF2": -0.77, "optB88-vdW": -0.89, "HSE06-D3(BJ)": -1.1, "ωB97M-V": -1.01, "spread": "0.33 eV (32%)"}, "the_same_with_the_product_settled_to_a_lower_form_which_the_rates_do_not_use_eV": {"r²SCAN+rVV10": -1.22, "rev-vdW-DF2": -0.93, "optB88-vdW": -1.05, "HSE06-D3(BJ)": -1.31, "ωB97M-V": -1.21, "spread": "0.38 eV (31%)"}, "desorption_barrier_of_the_by_product_eV": {"r²SCAN+rVV10": 0.36, "rev-vdW-DF2": 0.33, "optB88-vdW": 0.36, "HSE06-D3(BJ)": 0.38, "ωB97M-V": 0.28, "spread": "0.10 eV (28%)"}, "vibrations": "calculated", "log10_prefactor_per_second_at_400_C": 12.4, "notes_on_the_results": {"doubts": ["An approximate top stands in for its transition state, so its rate is rough.", "Its top is a saddle that a separate search of ours found, and wasn't converged again here."]}}, "log10_rate_of_the_fastest_reaction_per_site_per_second": {"r²SCAN+rVV10": [4.2, 4.2, 4.1], "rev-vdW-DF2": [4.2, 4.2, 4.0], "optB88-vdW": [4.2, 4.2, 4.1], "HSE06-D3(BJ)": [4.2, 4.2, 4.1], "ωB97M-V": [4.2, 4.2, 4.1], "spread": [0.0, 0.0, 0.1]}, "other_reactions": [{"equation": "MoO₂Cl₂ → MoO₂Cl* + Cl*", "doubts": ["Some of these results are doubtful; see the notes after them."], "r²SCAN+rVV10": {"reaction_energy_eV": -1.87}, "notes_on_the_results": {"doubts": ["At 400 °C its product mostly falls back.", "One of its bonds parts where no saddle was located, so its saddle is that of another stage.", "Its saddle is very loose, or another motion's."]}}, {"equation": "O–H* + MoO₂Cl₂ → O–MoOCl₂(OH)*", "doubts": ["Some of these results are doubtful; see the notes after them."], "r²SCAN+rVV10": {"reaction_energy_eV": -1.96}, "notes_on_the_results": {"doubts": ["At 400 °C its product mostly falls back.", "Its reaction energy is that of a lower form of the product, to which no way was calculated."]}}], "notes_on_the_results": {"doubts": ["D3's coefficients for Mo switch near these structures, by a step of about 0.09 eV for each such atom, so HSE06-D3(BJ)'s values are less sure."]}}}, "co_reactant_on_the_clean_surface": {"NiSi(010)": {"cell": "1.13 nm², 80 atoms before the gas, 3×3 k-points and 510 eV", "whole_molecule": {"held_by": "no bond or hydrogen bond, going by distances", "shortest_distances_Å": {"its H to the face's Ni": 1.68}, "its_most_stretched_bond": "H–H, by 10%", "bader_charge_of_the_bound_molecule_e": -0.03, "binding_energy_eV": {"r²SCAN+rVV10": -0.33, "rev-vdW-DF2": -0.17, "optB88-vdW": -0.1, "spread": "0.23 eV (70%)"}, "vibrations": "calculated", "desorption": {"log10_rate_constant_per_second": {"r²SCAN+rVV10": [12.7, "at once", "at once"], "rev-vdW-DF2": ["at once", "at once", "at once"], "optB88-vdW": ["at once", "at once", "at once"]}}}, "fastest_reaction_by_r²SCAN+rVV10_at_400_C": {"equation": "H₂ → H* + H*", "doubts": ["Some of these results are doubtful; see the notes after them."], "sort": "scission of its H–H bond", "lengths_at_its_top_Å": {"H–H, parting": 1.44}, "bader_charge_of_the_gas's_atoms_at_its_end_e": -1.34, "barrier_eV": {"r²SCAN+rVV10": 0.45, "rev-vdW-DF2": 0.42, "optB88-vdW": 0.44, "spread": "0.03 eV (7%)"}, "top_eV": {"r²SCAN+rVV10": 0.12, "rev-vdW-DF2": 0.24, "optB88-vdW": 0.34, "spread": "0.22 eV (183%)"}, "reaction_energy_eV": {"r²SCAN+rVV10": -1.33, "rev-vdW-DF2": -1.05, "optB88-vdW": -1.06, "spread": "0.28 eV (21%)"}, "vibrations": "calculated", "log10_prefactor_per_second_at_400_C": 12.9, "notes_on_the_results": {"doubts": ["By r²SCAN+rVV10 at 400 °C its H could return within a second, so its rate holds only if that H is carried off.", "Its reaction energy is that of a lower form of the product, to which no way was calculated."]}}, "log10_rate_of_the_fastest_reaction_per_site_per_second": {"r²SCAN+rVV10": [2.9, 3.2, 3.3], "rev-vdW-DF2": [1.7, 2.2, 2.6], "optB88-vdW": [0.8, 1.5, 2.0], "spread": [2.1, 1.7, 1.3]}}}, "co_reactant_on_what_the_precursor_leaves_at_250_C": {"HfO₂": {"the_fragment": "It's the product of O–H* + MoO₂Cl₂ → O–MoO₂Cl* + HCl. The fragment is taken as given. By r²SCAN+rVV10 at 250 °C and 10 Pa it forms at 10^4.2 s⁻¹ for each site. That first reaction has doubts of its own. An atom that is called the face's may be the fragment's.", "cell": "1.19 nm², 108 atoms before the gas, 1×1 k-points and 540 eV", "doubts": ["Some of these results are doubtful; see the notes after them."], "whole_molecule": {"held_by": "no bond or hydrogen bond, going by distances", "shortest_distances_Å": {"its H to the face's Hf": 3.26}, "bader_charge_of_the_bound_molecule_e": 0.0, "binding_energy_eV": {"r²SCAN+rVV10": -0.11, "rev-vdW-DF2": -0.09, "optB88-vdW": -0.12, "HSE06-D3(BJ)": -0.13, "ωB97M-V": -0.13, "spread": "0.04 eV (36%)"}, "vibrations": "calculated", "desorption": {"log10_prefactor_per_second_at_400_C": 12.9, "log10_rate_constant_per_second": {"r²SCAN+rVV10": [12.9, 12.9, 12.9], "rev-vdW-DF2": ["at once", 13.1, 13.0], "optB88-vdW": [12.8, 12.9, 12.8], "HSE06-D3(BJ)": [12.7, 12.8, 12.8], "ωB97M-V": [12.7, 12.8, 12.8], "spread": [null, 0.3, 0.2]}}}, "fastest_reaction_by_r²SCAN+rVV10_at_400_C": {"equation": "MoO₂Cl* + H₂ → MoHO₂* + HCl", "sort": "transfer of its hydrogen to the fragment's Cl", "lengths_at_its_top_Å": {"H–H, parting": 0.98, "H–Cl, forming": 1.57, "Mo–H, forming": 1.86}, "barrier_eV": {"r²SCAN+rVV10": 1.25, "rev-vdW-DF2": 1.19, "optB88-vdW": 1.25, "HSE06-D3(BJ)": 1.26, "ωB97M-V": 1.45, "spread": "0.26 eV (21%)"}, "top_eV": {"r²SCAN+rVV10": 1.14, "rev-vdW-DF2": 1.1, "optB88-vdW": 1.13, "HSE06-D3(BJ)": 1.13, "ωB97M-V": 1.32, "spread": "0.22 eV (19%)"}, "reaction_energy_with_the_by_product_in_the_gas_eV": {"r²SCAN+rVV10": 1.45, "rev-vdW-DF2": 1.33, "optB88-vdW": 1.4, "HSE06-D3(BJ)": 1.32, "ωB97M-V": 1.21, "spread": "0.24 eV (17%)"}, "desorption_barrier_of_the_by_product_eV": {"r²SCAN+rVV10": 0.41, "rev-vdW-DF2": 0.37, "optB88-vdW": 0.4, "HSE06-D3(BJ)": 0.39, "ωB97M-V": 0.15, "spread": "0.26 eV (63%)"}, "vibrations": "calculated", "log10_prefactor_per_second_at_400_C": 10.5}, "log10_rate_of_the_fastest_reaction_per_site_per_second": {"r²SCAN+rVV10": [-7.9, -5.2, -3.6], "rev-vdW-DF2": [-7.3, -4.9, -3.4], "optB88-vdW": [-7.6, -5.1, -3.5], "HSE06-D3(BJ)": [-7.6, -5.1, -3.5], "ωB97M-V": [-9.5, -6.6, -4.7], "spread": [2.2, 1.7, 1.3]}, "other_reactions": [{"equation": "MoO₂Cl* + H₂ → MoHOCl(OH)*", "r²SCAN+rVV10": {"top_eV": 1.35, "reaction_energy_eV": 0.51}, "notes_on_the_results": {"doubts": ["At 400 °C its product mostly falls back."]}}], "notes_on_the_results": {"doubts": ["D3's coefficients for Mo switch near these structures, by a step of about 0.09 eV for each such atom, so HSE06-D3(BJ)'s values are less sure."]}}}, "comparison": {"about": "These are calculated steps on ideal slabs, and no forecast of whether or where a film grows, even where the methods agree. A rule that we built on such steps called 22 of 50 published cases of selective deposition rightly (44%), where always saying “no selectivity” gets 25. What follows comes from the same states as the rates above. The precursor's uptake is how often an empty site gains it for at least a second. Where the bound molecule stays that long, every collision is assumed to count, less any that a calculated saddle before that state turns back. Otherwise it's the collisions times the chance of its likeliest reaction that leaves its central atom there. It has a range where a product can fall back or carry that atom off, or where the whole molecule, if it ignored its neighbours, would fill most sites but leaves within a second, as the further step that uses that state up takes a second or no time. Where r²SCAN+rVV10 has a by-product leave within that second, its calculated exit is the further step, and gives no range.", "log10_of_the_precursor's_uptake_on_NiSi(010)_over_that_on_HfO₂": {"r²SCAN+rVV10": [0.0, 0.0, 0.0], "rev-vdW-DF2": [0.0, 0.0, 0.1], "optB88-vdW": [0.0, 0.0, 0.0], "spread": [0.0, 0.0, 0.1]}, "at_400_C": "By r²SCAN+rVV10, on NiSi(010) the precursor binds by 4.0 eV and stays, and is assumed to be taken up at every collision, which is an upper limit, as any barrier on its way in is left out. On NiSi(010) its bound state already has a bond far longer than in the gas, and so is partly reacted. On NiSi(010) the face has to rearrange to reach its bound state. On HfO₂ the precursor is taken up by reacting (O–H* + MoO₂Cl₂ → O–MoO₂Cl* + HCl), at very roughly 10^4 s⁻¹. On HfO₂ the top is approximate, so the rate is rough. Its calculated uptake is within tenfold on the two by all 3 methods. It's over 1 s⁻¹ on both by all 3 methods."}}